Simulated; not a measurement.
{"formula": "Ba10Cu5O17", "space_group": "P-1", "property": "surface energy and work function", "of": {"face": "(0 1 0)", "terminations": ["O, with Ba at 0.10 Å and Cu at 1.61 Å beneath it as cut", "BaO, with O at 0.77 Å and Cu at 1.50 Å beneath it as cut"]}, "method": {"name": "r²SCAN on a slab", "program": "dft", "known_error": "In our r²SCAN tests on four faces of Fe and Ni, work functions were 0.25 to 1.0 eV too low, and Fe's mean surface energy matched measurement; other magnets' are untested."}, "notes": ["The slab was started in the crystal's magnetic order, and no other was tried at the face.", "The surface stress is rough: in our test on one face of a metal, it went from 0.8 to 1.9 N/m with the mesh and the thickness.", "The moments are sizes, for each element's outermost atoms, however deep those lie. Each is within a sphere whose radius is about 0.4 of its atom's shortest bond, so a change in that bond at the face changes the value by that alone.", "The cut isn't flat, but goes round some atoms.", "The cut breaks 19.7 Ba–O (2.65 to 2.89 Å) and 1.6 Cu–O (2.38 Å) bonds per nm², for the two new faces together.", "The slab's two sides differ, so its energy and stress are their means, and any pair of numbers is in the order of the terminations.", "The slab is bare and stoichiometric. A learned potential (PET-OMat) chose its cut and starting positions, from which r²SCAN relaxed it, with its middle held. A reconstruction may have been missed, and no other thickness was tried.", "The remaining notes are on the crystal's structure and ground state.", "Without a U, r²SCAN can turn an insulating oxide or halide with moments into a metal.", "r²SCAN can give a metal moments that are too large, or that the real one lacks, and can choose the wrong order."], "structure": {"cell": {"a": 5.707, "b": 8.989, "c": 10.693, "alpha": 93.84, "beta": 91.67, "gamma": 107.13}, "sites": [["Ba", "2i", 0.0351, 0.0304, 0.684], ["Ba", "2i", 0.1995, 0.3733, 0.9109], ["Ba", "2i", 0.2185, 0.4288, 0.283], ["Ba", "2i", 0.3956, 0.7729, 0.5127], ["Ba", "2i", 0.4111, 0.8253, 0.882], ["Cu", "1a", 0, 0, 0], ["Cu", "2i", 0.2074, 0.3988, 0.6008], ["Cu", "2i", 0.3831, 0.7929, 0.206], ["O", "1h", 0.5, 0.5, 0.5], ["O", "2i", 0.0774, 0.6917, 0.3072], ["O", "2i", 0.0884, 0.1759, 0.1161], ["O", "2i", 0.0988, 0.2291, 0.4747], ["O", "2i", 0.2786, 0.0854, 0.914], ["O", "2i", 0.28, 0.5842, 0.711], ["O", "2i", 0.2849, 0.632, 0.0748], ["O", "2i", 0.4107, 0.2968, 0.7036], ["O", "2i", 0.4524, 0.9812, 0.3089]], "relaxed_in": "r²SCAN", "starting_structure": "a calculated one from the Materials Project", "slab": {"atoms": 128, "thickness_A": 17.1, "surface_cell": {"a": 10.69, "b": 11.41, "gamma": 91.7}}}, "values": {"mean_surface_energy_J_per_m2": 0.75, "work_function_eV": [2.64, 3.23], "mean_tensile_surface_stress_averaged_over_directions_N_per_m": 0.7, "outer_atoms_move_out_from_slab_middle_A": [{"O": -0.09}, {"Ba": -0.02, "O": -0.24}], "moment_within_spheres_of_topmost_atoms_μB": [{"Cu": 0.31}, {"Cu": 0.0}], "their_moment_within_spheres_in_the_crystal_μB": [{"Cu": 0.35}, {"Cu": 0.01}]}, "ground_state": {"method": "r²SCAN", "program": "dft", "energy_above_hull_meV_per_atom": 40, "magnetic_order": "antiferromagnetic"}, "notes_on_the_results": {"notes": ["Another cut of this face gives 0.77 J/m², as the mean of its two sides.", "Another cut of this face gives 0.86 J/m²."]}, "run_times": {"this_property": ["The learned potential PET-OMat, first guess at the structure, which DFT may not use (64 atoms): 14 s on 4 vCPUs (AMD EPYC).", "The learned potential PET-OMat, screening and relaxations of candidate slabs, 5 runs: from 9 s (at most 96 atoms) to 2.4 min (at most 150 atoms, 4 faces) on 16 vCPUs, summing to 8.3 min.", "r²SCAN relaxation in a fixed cell, 3 runs (spin-polarised, cell with vacuum): from 14 min (64 atoms, 20 k-points, 6 steps) to 26 min (128 atoms, 12 k-points, 8 steps) on 16 vCPUs (Intel Xeon), summing to 55 min.", "r²SCAN relaxation in a fixed cell, 3 runs (128 atoms, 16 k-points, spin-polarised, cell with vacuum): from 23 min (9 steps) to 38 min (7 steps) on 32 vCPUs (Intel Xeon), summing to 85 min.", "r²SCAN single point, 6 runs (spin-polarised): from 6.0 min (64 atoms, 245 k-points) to 16 min (64 atoms, 240 k-points) on 16 vCPUs, summing to 56 min.", "r²SCAN single point, 3 runs (128 atoms, 30 k-points, spin-polarised, cell with vacuum): 21 to 24 min each on 32 vCPUs (Intel Xeon), summing to 66 min.", "r²SCAN single point with band energies, 3 runs (spin-polarised, cell with vacuum): from 7.0 min (128 atoms, 20 k-points, bands at 14 k-points) to 21 min (64 atoms, 35 k-points, bands at 17 k-points) on 16 vCPUs, summing to 43 min.", "r²SCAN single point with band energies (128 atoms, 30 k-points, bands at 14 k-points, spin-polarised, cell with vacuum): 31 min on 32 vCPUs (Intel Xeon).", "Together these used 140 vCPU-hours.", "These runs were for 6 cuts of its faces together."]}}